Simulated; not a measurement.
{"formula": "C12H28N2O4Pd", "space_group": "P-1", "property": "effective masses", "method": {"name": "r²SCAN+rVV10 without spin–orbit coupling or phonons, as the bare bands' conductivity masses, averaged over each edge's carriers at 300 K", "program": "The DFT code and BoltzTraP2 26.3.1"}, "notes": ["A carrier's mass is the harmonic mean over directions.", "The distance to the next band is the least at one k-point, among the states within 0.1 eV of the edge.", "A density-of-states mass gives the effective density of states at 300 K, and can lie under the conductivity mass where a band isn't parabolic.", "Values are capped at 50 mₑ. A heavier mass is only rough, and the interpolation's noise can make it far too light.", "Coordinates of k are in the reciprocal axes of the conventional cell.", "The remaining notes are on the crystal's structure and ground state.", "In a crystal of molecules, the gap in r²SCAN+rVV10 was typically 35 to 45% narrower than by G₀W₀ in our tests."], "caution": "Some of these results are doubtful; see the notes after them.", "values": {"electron_mass_mₑ": 22, "electron_masses_by_direction_mₑ": {"at 2° from b": 8.1, "at 2° from the normal to the ab plane": "over 50", "normal to the bc plane": "over 50"}, "electron_density_of_states_mass_mₑ": 15, "effective_density_of_conduction_states_at_300_K_per_cm3": 1.5e+21, "conduction_bottom_at": "zone-boundary point k = (0, 0, 0.5)", "distance_to_the_next_conduction_band_eV": 1.5, "hole_mass_mₑ": 38, "hole_masses_by_direction_mₑ": {"along a": 13, "at 10° from b": "over 50", "at 2° from the normal to the ab plane": "over 50"}, "hole_density_of_states_mass_mₑ": 18, "effective_density_of_valence_states_at_300_K_per_cm3": 1.9e+21, "valence_top_at": "zone-boundary point k = (0.5, 0.5, 0)", "distance_to_the_next_valence_band_eV": 0.07}, "structure": {"cell": {"a": 6.75, "b": 7.956, "c": 8.272, "alpha": 65.97, "beta": 84.53, "gamma": 80.13}, "sites": [["N", "2i", 0.0754, 0.2669, 0.8866], ["H", "2i", 0.036, 0.5173, 0.6661], ["H", "2i", 0.0513, 0.3145, 0.6223], ["H", "2i", 0.0107, 0.3225, 0.9754], ["H", "2i", 0.1449, 0.8676, 0.4684], ["H", "2i", 0.2974, 0.0184, 0.4884], ["H", "2i", 0.3268, 0.4055, 0.8071], ["H", "2i", 0.2894, 0.7364, 0.2391], ["H", "2i", 0.3034, 0.543, 0.1826], ["H", "2i", 0.3014, 0.51, 0.4081], ["H", "2i", 0.3141, 0.2699, 0.1349], ["H", "2i", 0.3609, 0.1802, 0.804], ["H", "2i", 0.3415, 0.0429, 0.1398], ["H", "2i", 0.3859, 0.775, 0.5574], ["H", "2i", 0.5413, 0.1761, 0.0568], ["Pd", "1a", 0, 0, 0], ["C", "2i", 0.0125, 0.6196, 0.2879], ["C", "2i", 0.1641, 0.8393, 0.7345], ["C", "2i", 0.2399, 0.6011, 0.2786], ["C", "2i", 0.2552, 0.8795, 0.5505], ["C", "2i", 0.2953, 0.2627, 0.8792], ["C", "2i", 0.3782, 0.1831, 0.0635], ["O", "2i", 0.1378, 0.6784, 0.8329], ["O", "2i", 0.1191, 0.9838, 0.772]], "relaxed_in": "r²SCAN+rVV10", "starting_structure": "a measured one from the Crystallography Open Database"}, "ground_state": {"method": "r²SCAN+rVV10", "program": "dft", "energy_above_hull_meV_per_atom": 95, "magnetic_order": "none"}, "notes_on_the_results": {"notes": ["Electrons, whose edge lies at the zone-boundary point k = (0, 0, 0.5): 8.06 mₑ at 2° from b, 120 at 2° from the normal to the ab plane and 210 normal to the bc plane, with a harmonic mean of 21.8. Their density-of-states mass, with all bands and valleys, is 15.1 mₑ. At the edge's own wavevector, the next band lies 1.73 eV higher. Among the states within 0.1 eV of the edge, that vertical distance falls to about 1.50 eV.", "Holes, whose edge lies at the zone-boundary point k = (0.5, 0.5, 0): 13.4 mₑ along a, 310 at 10° from b and 1400 at 2° from the normal to the ab plane, with a harmonic mean of 38.3. Their density-of-states mass, with all bands and valleys, is 18.0 mₑ. At the edge's own wavevector, the next band lies 0.13 eV lower. Among the states within 0.1 eV of the edge, that vertical distance falls to about 0.07 eV.", "HSE06 puts the valence top at zone-boundary point k = (0.5, 0, 0), so the holes' masses may differ from these.", "The remaining notes are on the crystal's structure and ground state.", "Its volume ends 10% smaller than in the measured structure from which it began. The calculation leaves out thermal and zero-point expansion."], "on_the_method": {"known_error": "We have no test on crystals of molecules or on bands as narrow as its electrons' and holes', whose masses depend strongly on the functional, and whose real carriers often hop as small polarons."}}, "run_times": {"this_property": ["r²SCAN+rVV10 single point with band energies, 4 runs (47 atoms, 30 k-points): from 15 s (bands at 71 k-points) to 27 s (bands at 320 k-points) on 16 vCPUs (AMD EPYC), summing to 87 s.", "BoltzTraP2, band interpolation and Boltzmann transport (47 atoms, 4 bands, 269 irreducible k-points): 3 s on 4 vCPUs (AMD EPYC).", "Together these used 23 vCPU-minutes."]}}